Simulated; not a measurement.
{"formula": "BaAgGaF6", "space_group": "P312", "property": "phonon spectrum", "method": {"name": "harmonic phonons by finite displacements in r²SCAN", "program": "Our DFT code for the forces and phonopy 4.13 for the interpolation, with our own scripts for the force constants and sums", "known_error": "In our tests of r²SCAN, 11 of 136 crystals with a measured structure had an imaginary mode, and in 7 crystals whose lowest mode was at 20i to 73i cm⁻¹, VASP's lay within 9 cm⁻¹ of it."}, "notes": ["The force constants are from frozen waves at 4 distinct wavevectors, on a superlattice that is at least 10 Å across.", "The LO–TO splitting is from Born charges and ε∞ found by perturbation theory in our DFT code with r²SCAN.", "The zone's boundary is listed only where a wave doubles the cell.", "The dispersion's lines are in the reciprocal axes of the conventional cell, and run from Γ up to the wave that doubles the primitive cell. A point with * is interpolated, which is least sure for the lowest branches, and can make a real mode imaginary. At ζ = 0 the longitudinal modes have their shift for that direction.", "A negative frequency is an imaginary one.", "The remaining notes are on the crystal's structure and ground state.", "r²SCAN puts Cu's and Ag's filled d levels too high, so such a compound's gap is typically 1 to 2 eV too narrow, and can close."], "caution": "Some of these results are doubtful; see the notes after them.", "values": {"has_imaginary_modes": true, "most_imaginary_frequency_cm-1": -45, "most_imaginary_at": "Γ", "highest_frequency_cm-1": 530, "optical_frequencies_at_gamma_cm-1": [-45, 68, 68, 74, 100, 100, 161, 161, 186, 196, 196, 223, 261, 261, 277, 299, 299, 321, 357, 357, 455, 464, 464, 529], "frequencies_at_zone_boundary_cm-1": {"M": [-40, 21, 39, 65, 67, 77, 81, 101, 123, 155, 156, 171, 200, 207, 212, 269, 272, 279, 297, 297, 353, 357, 380, 456, 463, 509, 529], "L": [-28, 23, 42, 50, 73, 79, 96, 97, 106, 151, 158, 180, 194, 201, 203, 272, 272, 275, 292, 307, 349, 359, 396, 461, 469, 477, 525], "A": [35, 55, 55, 64, 68, 68, 88, 88, 118, 155, 155, 187, 187, 193, 207, 263, 263, 300, 300, 317, 321, 363, 363, 460, 460, 512, 526]}, "dispersion_cm-1": {"(ζ, 0, 0)": {"ζ = 0": [-45, 0, 0, 0, 68, 74, 74, 100, 106, 161, 186, 186, 196, 199, 223, 261, 267, 277, 299, 321, 333, 357, 365, 455, 464, 522, 529], "ζ = 1/4*": [-42, 18, 36, 53, 61, 83, 89, 92, 94, 160, 176, 179, 199, 203, 216, 264, 273, 275, 298, 305, 348, 357, 370, 453, 465, 516, 528], "ζ = 1/2": [-40, 21, 39, 65, 67, 77, 81, 101, 123, 155, 156, 171, 200, 207, 212, 269, 272, 279, 297, 297, 353, 357, 380, 456, 463, 509, 529]}, "(ζ, ζ, 0)": {"ζ = 0": [-45, 0, 0, 0, 68, 74, 74, 100, 106, 161, 186, 186, 196, 199, 223, 261, 267, 277, 299, 321, 333, 357, 365, 455, 464, 522, 529], "ζ = 1/3*": [-39, 22, 36, 59, 72, 84, 87, 102, 122, 157, 158, 159, 207, 207, 209, 268, 269, 286, 293, 294, 351, 369, 369, 456, 477, 498, 527], "ζ = 1/2": [-40, 21, 39, 65, 67, 77, 81, 101, 123, 155, 156, 171, 200, 207, 212, 269, 272, 279, 297, 297, 353, 357, 380, 456, 463, 509, 529]}, "(0, 0, ζ)": {"ζ = 0": [-18, 0, 0, 0, 68, 68, 87, 100, 100, 161, 161, 196, 196, 207, 223, 261, 261, 299, 299, 311, 321, 357, 357, 464, 464, 512, 529], "ζ = 1/4*": [23, 31, 39, 47, 65, 71, 90, 99, 102, 158, 158, 190, 192, 200, 217, 260, 264, 299, 300, 314, 321, 356, 364, 459, 465, 512, 527], "ζ = 1/2": [35, 55, 55, 64, 68, 68, 88, 88, 118, 155, 155, 187, 187, 193, 207, 263, 263, 300, 300, 317, 321, 363, 363, 460, 460, 512, 526]}}, "density_of_states": {"bin_width_cm-1": 40, "percent_of_modes": [6, 12, 11, 6, 9, 7, 10, 9, 5, 6, 0, 8, 3, 4], "percent_imaginary": 3.4}, "mean_frequency_cm-1": null, "zero_point_energy_meV_per_atom": null, "vibrational_entropy_J_per_K_mol_atoms": null, "isochoric_heat_capacity_J_per_K_mol_atoms": null}, "structure": {"cell": {"a": 5.794, "c": 5.236}, "sites": [["Ag", "1a", 0, 0, 0], ["Ba", "1d", "1/3", "2/3", 0.5], ["Ga", "1e", "2/3", "1/3", 0], ["F", "6l", 0.4003, 0.0627, 0.7918]], "relaxed_in": "r²SCAN", "starting_structure": "a calculated one from the Alexandria database"}, "ground_state": {"method": "r²SCAN", "program": "our DFT code", "energy_above_hull_meV_per_atom": 51, "magnetic_order": "none"}, "notes_on_the_results": {"notes": ["There are imaginary modes at 3 of the 4 wavevectors that were calculated. The lowest calculated mode is 45i cm⁻¹ at Γ. It has 58% of its kinetic energy on F, 25% on Ag and 11% on Ga. F moves furthest. So the crystal would distort at 0 K, unless zero-point motion prevents it. Heat can make such a structure stable, which harmonic phonons can't show.", "The optical frequencies at Γ are without the shift of the longitudinal modes, which takes none above the highest.", "The sums over the modes don't count as values, since they need every mode to be real. With every imaginary mode, which is 3.4% of all, taken as a real one of the same size, the sums over the zone give a mean frequency of 228 cm⁻¹, a zero-point energy of 42.3 meV per atom, and at 298 K an entropy of 31.8 and a heat capacity of 21.9 J/(K·mol of atoms). The lowest gap in the spectrum runs from 123 to 142 cm⁻¹."]}, "run_times": {"this_property": ["Our DFT code, r²SCAN single point, 13 runs (9 atoms, 192 k-points): 17 to 27 s each on 4 vCPUs (AMD EPYC), summing to 4.8 min.", "Our DFT code, r²SCAN single point, 34 runs (18 atoms, 96 k-points): 11 to 17 s each on 16 vCPUs, summing to 7.8 min.", "Our DFT code, r²SCAN DFPT permittivity and Born charges with their ground state (9 atoms, 80 k-points, further k-points of its own for the field's response): 28 s on 4 vCPUs (AMD EPYC).", "phonopy, phonon spectrum and thermal properties from given force constants (9 atoms): 3 s on 4 vCPUs (AMD EPYC).", "phonopy, phonon density of states from given force constants (9 atoms): 2 s on 4 vCPUs (AMD EPYC).", "phonopy, phonon dispersion from given force constants (9 atoms): 2 s on 4 vCPUs (AMD EPYC).", "Together these used 2.5 vCPU-hours."]}}